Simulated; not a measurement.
{"formula": "Mg2Ni3Si", "space_group": "P6_3/mmc", "property": "orbital make-up of the electronic states", "method": {"name": "r²SCAN, with Löwdin's projections of the states", "program": "our DFT code", "known_error": "In our tests on 61 crystals, our DFT code and VASP agreed within 0.05 eV on a centre and 1 point on a share nine times in ten, but another choice of orbitals often changes a share by 10 to 60% of itself, and typically moves a centre by 0.1 eV, or by 0.3 for an early metal's d and 0.7 for a metal's p."}, "notes": ["Our DFT code projects the states on free atoms' orbitals, made orthogonal by Löwdin's method, and our own script averages over energy, so counts and shares are approximate.", "A shell's centre is the mean energy of the middle 80% of its filled states, over all its element's atoms, and its marks are the means around their 10% and 90% points. Its count includes its share of the bonds, so a formally empty shell has one too.", "Energies are from the Fermi level, and states are counted down to −12 eV, or −17 for Si 3p. A shell may have gaps between its marks, so its centre is a mean and needn't be a level. Weight in a distant band can pull a mark far out, and the centre too.", "Densities of states are of both spins, and are converged to about 5%, except beside narrow peaks and in dips. Those at the Fermi level are averaged over about 0.1 eV, so beside a steep edge they take in its tail.", "The rest of the states lies in shells that aren't named, such as most elements' outer s, or in no orbital, as between the atoms. Most metals' empty p shells aren't projected on, so their neighbours' counts and shares take in part of that weight."], "structure": {"cell": {"a": 4.919, "c": 7.381}, "sites": [["Mg", "4f", "1/3", "2/3", 0.0632], ["Ni", "6h", 0.831, 0.662, 0.25], ["Si", "2a", 0, 0, 0]], "relaxed_in": "r²SCAN", "starting_structure": "a calculated one from the Alexandria database"}, "values": {"filled_shells": {"Ni 3d": {"electrons_per_atom": 9.0, "centre_eV": -2.0, "lower_mark_eV": -3.6, "upper_mark_eV": -0.8}, "Si 3p": {"electrons_per_atom": 3.5, "centre_eV": -4.21, "lower_mark_eV": -6.4, "upper_mark_eV": -0.9}}, "states_at_the_fermi_level_per_eV_per_atom": 0.42, "mean_states_per_eV_per_atom_in_ranges_from_the_fermi_level": {"−1.5 to 0 eV": 1.15, "−0.3 to 0 eV": 0.51, "0 to 0.3 eV": 0.39, "0 to 1.5 eV": 0.33}, "shares_at_the_fermi_level_percent": {"Ni 3d": 57, "Si 3p": 17, "the rest": 26}, "states_at_the_fermi_level_per_eV_per_atom_of_its_element": {"Ni 3d": 0.48, "Si 3p": 0.43}}, "ground_state": {"method": "r²SCAN", "program": "our DFT code", "energy_above_hull_meV_per_atom": 11, "magnetic_order": "none"}, "notes_on_the_results": {"notes": ["Within 1.5 eV of the Fermi level the density of states, per eV and atom and averaged over about 0.1 eV, is highest (2.12) at −1.10 eV. It stays above half of that from −2.98 to −0.73 eV, which reaches beyond those 1.5 eV. Within 1.5 eV of the Fermi level it is lowest (0.24) at +1.45 eV.", "The remaining notes are on the crystal's structure and ground state.", "The crystal lies 11 meV per atom above another structure of this formula, one from the Materials Project in space group R-3m."]}, "run_times": {"this_property": ["Our DFT code, r²SCAN single point with density of states (12 atoms, 320 k-points, 2,304-point k-mesh for the density of states): 12 s on 16 vCPUs (AMD EPYC)."]}}